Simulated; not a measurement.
{"formula": "Hf3Cu2Zn4", "space_group": "C2/m", "property": "plasma frequency and Fermi velocity", "method": {"name": "r²SCAN", "program": "The DFT code and BoltzTraP2 26.3.1", "known_error": "In our tests on 28 metals, its plasma frequencies missed the measured ones by 13% in the median and were mostly too high, most of all in the magnets Fe and FeSn, at 1.7 and 2.6 times the measured."}, "notes": ["BoltzTraP2 interpolated the bands from 8438 irreducible k-points. The sums over the Fermi surface are at 300 K, without spin–orbit coupling. The plasma frequency is Drude's, unscreened. All electrons are taken to have one mean free path λ, which isn't calculated. Correlations that make electrons heavier are left out."], "structure": {"cell": {"a": 9.626, "b": 4.253, "c": 7.951, "beta": 117.82}, "sites": [["Hf", "2a", 0, 0, 0], ["Hf", "4i", 0.3273, 0, 0.343], ["Cu", "4i", 0.4022, 0, 0.7339], ["Zn", "4i", 0.0439, 0, 0.3778], ["Zn", "4i", 0.2798, 0, 0.9448]], "relaxed_in": "r²SCAN", "starting_structure": "a calculated one from the Alexandria database"}, "values": {"plasma_frequency_eV": 4.52, "rms_fermi_velocity_1e5_m_per_s": 4.09, "resistivity_times_mean_free_path_1e-16_ohm_m2": 10.6, "lowest_plasma_frequency_eV": 3.79, "highest_plasma_frequency_eV": 5.54, "resistivity_times_mean_free_path_along_best_axis_1e-16_ohm_m2": 7.26, "resistivity_times_mean_free_path_along_worst_axis_1e-16_ohm_m2": 14.6}, "ground_state": {"method": "r²SCAN", "program": "dft", "energy_above_hull_meV_per_atom": 51, "magnetic_order": "none"}, "notes_on_the_results": {"notes": ["The plasma frequency is 5.54 eV at 19° from the normal to the bc plane, 4.02 at 19° from c and 3.79 along b, with a root mean square of 4.52. On their own k-mesh, these sums have 0.75 states per eV and atom at the Fermi level.", "The resistivity times λ is 7.26 × 10⁻¹⁶ Ω m² at 18° from the normal to the bc plane, 13.1 at 18° from c and 14.6 along b, with a harmonic mean of 10.6."]}, "run_times": {"this_property": ["r²SCAN single point with band energies, 14 runs (9 atoms, 324 k-points): from 12 s (bands at 148 k-points) to 49 s (bands at 1,564 k-points) on 16 vCPUs (AMD EPYC), summing to 6.8 min.", "BoltzTraP2, band interpolation and Boltzmann transport, 4 runs (9 atoms, 6 bands): from 4 s (148 irreducible k-points) to 43 s (3,128 irreducible k-points) on 4 vCPUs (Intel Xeon), summing to 59 s.", "BoltzTraP2, band interpolation and Boltzmann transport (9 atoms, 6 bands, 8,438 irreducible k-points): 2.7 min on 32 vCPUs (AMD EPYC).", "Together these used 3.3 vCPU-hours."]}}